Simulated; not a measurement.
{"subject": "Diffusion of one Cu adatom on Ta(110)", "series": ["Adatoms on Ta(110), in which the adatom changes", "Cu adatoms on metals' bcc (110) faces, in which the substrate's metal changes"], "substrate": "The cell has Ta₆₄ and one adatom, in 11.41 × 11.41 Å at 109°, and is 22.5 Å high. It was cut from the bcc crystal (a = 3.294 Å in r²SCAN+rVV10), with close-packed rows along x, and its lowest 32 atoms are held. The clean slab was relaxed in each semilocal method, also from one random shake, which found nothing lower by over 0.02 eV. No other reconstruction was tried, whatever the real face does.", "method": {"r²SCAN+rVV10": "Plane-wave PAW in the DFT code, with a cutoff of 450 eV (the middle of a smooth one), 3 × 3 k-points centred on Γ, Gaussian smearing of 0.15 eV extrapolated to zero, and a dipole correction. Sites and saddles were run without spin, unless a test of each found a lower magnetic state. Each site and saddle is converged to 0.03 eV/Å on DFT's own forces, and each saddle's DFT curvature along its path is negative or nearly zero, unless a doubt says otherwise. Forces had an SCF tolerance of 1e-6 eV an atom, which is looser than the default. Each energy had the default, and the program's search for lower electronic states.", "PBEsol": "Converged in the same way at its own lattice constant (-0.4%), with a cutoff of 420 eV. Its points began at r²SCAN+rVV10's, and it had no search of its own for other sites or paths.", "RPBE": "Converged in the same way at its own lattice constant (+1.4%), with a cutoff of 420 eV. Its points began at r²SCAN+rVV10's, and it had no search of its own for other sites or paths.", "search": "The learned potential PET-MAD-S v1.6.0 and then PET-OMAD-S v1.0.0, corrected to this case's 10 r²SCAN+rVV10 points, proposed the structures. From 6 unlike places it found 1 site and traced 2 paths between sites, and 2 exchanges with one surface atom, of which DFT followed the lowest if it came within about 0.6 eV of the hops. Every energy here is DFT's, but which sites a saddle joins, and the stability of each point in other directions, rest on that corrected potential. An exchange that DFT didn't follow can still end far below the adatom's lowest site.", "left_out": "The energies have no zero-point or thermal part, and no spin–orbit coupling. The cell is neutral, and the surface has no defects but those named."}, "known_errors": ["Against 87 measured barriers on flat faces, mostly of metals, r²SCAN+rVV10's median error is 26% (0.08 eV), more often too high than too low, which misses our mark of 20%. Between cases that share an adatom or a substrate and differ by over 0.1 eV, it has the right order in 169 of 186 pairs, with a mean error of 47% of the mean difference. The measurements have errors too, and those of different laboratories sometimes differ severalfold. On the 67 that all three have, the median errors are 25% in r²SCAN+rVV10, 26% in PBEsol and 19% in RPBE.", "Against 26 measured adsorption energies of metal atoms, nearly all on metals, r²SCAN+rVV10's median error is 26% (0.53 eV; always guessing the measured median gives 15%), and it binds too strongly in 21. That misses our mark of 10%.", "A harder search from other starts, begun on another potential, was made for 24 random cases of this sort. It changed none of 31 barriers by over 0.03 eV, and 2 more had a value in only one of the searches. Rearranged structures are only met by chance, and it met one over 0.1 eV below the usual search's lowest in 1 of those cases. In one its lowest site was 1.6 eV (20%) higher.", "In 15 random cases on flat metals, two more layers with a finer k-mesh and more vacuum changed barriers by a mean of 0.01 eV (2% of their mean size) and at most 0.03 eV, and adsorption energies by a mean of 0.04 eV (1% or less of their mean size) and at most 0.14 eV. In 1 case the larger cell gave no barrier. In one more the two cells' lowest sites were unlike structures, 2.8 eV apart.", "In 11 random cases on flat metals, a wider cell changed barriers by a mean of 0.01 eV (3% of their mean size) and at most 0.07 eV, and adsorption energies by a mean of 0.04 eV (1% of their mean size) and at most 0.11 eV. In one more the two cells' lowest sites were unlike structures, 1.1 eV apart."], "meanings": "An adsorption energy is from the clean slab and the free atom, and is negative where the atom binds. A barrier for hopping is the highest saddle on the lowest route that was found from the adatom's lowest site to a copy of it, less that site's energy. A structure counts as rearranged, and not as a site, if an atom of the slab has left its place, or if the adatom lies over 2 Å below where it would touch the slab from above (by covalent radii).", "energies_eV": {"barrier for hopping, in the easiest direction": {"r²SCAN+rVV10": 0.317, "PBEsol": 0.341, "RPBE": 0.285}, "adsorption energy": {"r²SCAN+rVV10": -4.114, "PBEsol": -4.018, "RPBE": -3.279}}, "agreement_between_methods": ["The barrier for hopping spans 0.056 eV among these 3 methods, or 18% of their mean size.", "The adsorption energy spans 0.835 eV among these 3 methods, or 22% of their mean size.", "They agree on the sign of each energy that more than one of them gives."], "rates_per_second": {"about": "At 25, 100, 250 and 400 °C, for crossing one copy of that saddle from the site that its barrier counts from, by transition-state theory with no tunnelling or recrossing. Every method takes r²SCAN+rVV10's prefactors, which treat the adatom alone, on a held slab, as a quantum harmonic oscillator. The prefactors haven't been checked against measurements, and an error of 0.1 eV in a barrier changes a rate 49-fold at 25 °C and 5.6-fold at 400 °C.", "hopping, in the easiest direction": {"prefactor": "1.2e12, 1.2e12, 1.2e12, 1.2e12 (from vibrations of 1.2, 3.6 and 5.3 THz at the site, and 3.4 and 5.5 THz across the saddle)", "r²SCAN+rVV10": "5.2e6, 6.2e7, 1.0e9, 5.0e9", "PBEsol": "2.0e6, 2.9e7, 6.1e8, 3.3e9", "RPBE": "1.8e7, 1.7e8, 2.1e9, 8.7e9", "fastest_over_slowest": "8.8, 5.7, 3.5, 2.6"}}, "routes_in_r²SCAN+rVV10": {"barrier for hopping, in the easiest direction": "Routes of this height span the whole plane. On the corrected potential one of them has 1 move, of 2.9 Å, and advances by (-2.9, 0.0) Å."}, "sites_and_saddles_in_r²SCAN+rVV10": {"lowest site": {"place": "a long bridge (the lattice's own site)", "nearest_neighbours_A": "2 Ta at 2.56, 1 Ta at 2.92, 1 Ta at 2.93", "height_over_the_clean_slab's_outermost_atom_A": 1.89, "most_displaced_atom_of_the_slab": "Ta, by 0.09 Å", "adatom's_Bader_charge_e": -0.45, "adatom's_Hirshfeld_moment_muB": 0.0, "change_in_the_work_function_eV": -0.21, "atoms_around_the_adatom_A": "Cu 0.00 0.00 0.00; Ta -1.00 -1.42 -1.88; Ta 1.00 1.41 -1.88; Ta -1.85 1.31 -1.84; Ta 1.86 -1.31 -1.84; Ta 0.00 0.00 -4.10"}, "saddle of the hop": {"energy_over_the_lowest_site_eV": 0.317, "place": "a short bridge", "nearest_neighbours_A": "2 Ta at 2.51", "height_over_the_clean_slab's_outermost_atom_A": 1.98, "most_displaced_atom_of_the_slab": "Ta, by 0.10 Å", "adatom's_Bader_charge_e": -0.42, "adatom's_Hirshfeld_moment_muB": 0.0, "change_in_the_work_function_eV": -0.25, "adatom's_rough_share_of_the_motion_along_the_path": 0.97, "atoms_around_the_adatom_A": "Cu 0.00 0.00 0.00; Ta -0.50 1.41 -2.02; Ta 0.50 -1.41 -2.02; Ta 2.34 1.31 -1.90; Ta -2.34 -1.31 -1.90; Ta 3.35 -1.35 -1.96; Ta -3.35 1.35 -1.96"}}, "clean_surface": {"work_function_eV": {"r²SCAN+rVV10": 4.99, "PBEsol": 4.88, "RPBE": 4.65}, "top_layer's_d_band_centre_from_the_Fermi_level_eV": {"r²SCAN+rVV10": {"Ta": 1.23}}}, "free_atom": {"moment_muB": {"r²SCAN+rVV10": 1.0, "PBEsol": 1.0, "RPBE": 1.0}}, "run_times": ["r²SCAN+rVV10 relaxation of a bulk metal in the DFT code (1 atoms): 12 s on 8 vCPUs (AMD EPYC).", "r²SCAN+rVV10 relaxation of a clean slab (64 atoms): 846 s on 16 vCPUs (AMD EPYC).", "search for sites and paths on the learned potential PET-MAD-S v1.6.0 (65 atoms): 130 s on 8 vCPUs (AMD EPYC).", "r²SCAN+rVV10 single points that steer the search in the DFT code, 2 runs (65 atoms): 78 to 239 s each on 16 vCPUs (AMD EPYC).", "search for sites and paths on the learned potential PET-OMAD-S v1.0.0, corrected to the DFT points so far, 4 runs (65 atoms): 60 to 125 s each on 8 vCPUs (AMD EPYC, Intel Xeon).", "r²SCAN+rVV10 points that settle a minimum, and its search for lower states, in the DFT code (65 atoms): 1,165 s on 16 vCPUs (AMD EPYC).", "r²SCAN+rVV10 points that settle a saddle, and its search for lower states, in the DFT code (65 atoms): 1,386 s on 16 vCPUs (AMD EPYC).", "r²SCAN+rVV10 single point of a clean slab, with the search for lower states, in the DFT code (64 atoms): 767 s on 16 vCPUs (AMD EPYC).", "r²SCAN+rVV10 states of a free atom in the DFT code (1 atoms): 31 s on 8 vCPUs (AMD EPYC).", "r²SCAN+rVV10 single points for the adatom's vibrations in the DFT code, 2 runs (65 atoms): 381 to 464 s each on 16 vCPUs (AMD EPYC).", "PBEsol relaxation of a bulk metal in the DFT code (1 atoms): 8 s on 8 vCPUs (AMD EPYC).", "PBEsol relaxation of a clean slab, 2 runs (64 atoms): 30 to 420 s each on 16 vCPUs (AMD EPYC).", "PBEsol single point of a clean slab, with the search for lower states, in the DFT code (64 atoms): 391 s on 16 vCPUs (AMD EPYC).", "PBEsol states of a free atom in the DFT code (1 atoms): 11 s on 8 vCPUs (AMD EPYC).", "PBEsol points that settle a minimum, and its search for lower states, in the DFT code (65 atoms): 403 s on 16 vCPUs (AMD EPYC).", "PBEsol points that settle a saddle, and its search for lower states, in the DFT code (65 atoms): 442 s on 16 vCPUs (AMD EPYC).", "RPBE relaxation of a bulk metal in the DFT code (1 atoms): 9 s on 8 vCPUs (AMD EPYC).", "RPBE relaxation of a clean slab, 2 runs (64 atoms): 38 to 529 s each on 16 vCPUs (AMD EPYC).", "RPBE single point of a clean slab, with the search for lower states, in the DFT code (64 atoms): 413 s on 16 vCPUs (AMD EPYC).", "RPBE states of a free atom in the DFT code (1 atoms): 11 s on 8 vCPUs (AMD EPYC).", "RPBE points that settle a minimum, and its search for lower states, in the DFT code (65 atoms): 511 s on 16 vCPUs (AMD EPYC).", "RPBE points that settle a saddle, and its search for lower states, in the DFT code (65 atoms): 529 s on 16 vCPUs (AMD EPYC)."]}